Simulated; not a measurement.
{"formula": "Pa2O2Cl5", "space_group": "Cmmm", "property": "Bader charges", "method": {"name": "r²SCAN+rVV10, with Bader's analysis of the density", "program": "our DFT code", "known_error": "In our tests on over 100 crystals, our DFT code's and VASP's mean charges of an element differed by 0.01 e in the median, and by about 0.3 e at most, in perchlorates, where our DFT code's match a calculation with all the electrons."}, "notes": ["A Bader charge is not an oxidation state: in a salt it's usually smaller, and in an alloy it also counts how the atoms share the space.", "Our own script averages the atoms' charges, and gives any maximum of the density on a bond between two like atoms of a non-metal or metalloid to those atoms.", "The values leave out spin–orbit coupling.", "The remaining notes are on the crystal's structure and ground state.", "Few compounds of Pa have been made, so a missing competing phase is likelier than usual.", "A partly filled 5f shell has several states in r²SCAN, and a calculation can end in one that is up to 0.1 eV per atom above the lowest, with another gap and another ranking of the magnetic orders.", "r²SCAN puts the filled 5f levels of protactinium too high and the empty ones too low, so the real gap may be much wider than r²SCAN's, as it was by 1.5 to 2 eV in our tests of three dioxides.", "With spin–orbit coupling a gap in r²SCAN+rVV10 is usually too narrow, so it needn't be nearer the real one than the gap without.", "r²SCAN+rVV10 can choose the wrong magnetic order, or give one to a crystal that really has none."], "caution": "The crystal's structure or ground state is in some doubt; see the notes after the results.", "structure": {"cell": {"a": 8.524, "b": 13.844, "c": 4.14}, "sites": [["Pa", "4i", 0, 0.1996, 0], ["O", "4j", 0, 0.1996, 0.5], ["Cl", "2a", 0, 0, 0], ["Cl", "8p", 0.1897, 0.3614, 0]], "relaxed_in": "r²SCAN+rVV10", "starting_structure": "a guess, made by putting other elements into another crystal's structure, and relaxing or resizing it with learned potentials"}, "values": {"mean_charges_e": {"Pa": 2.76, "O": -1.16, "Cl": -0.64}, "mean_basin_volumes_Å3": {"Pa": 17.5, "O": 17.3, "Cl": 31.0}}, "ground_state": {"method": "r²SCAN+rVV10", "program": "our DFT code", "energy_above_hull_meV_per_atom": 17, "magnetic_order": "antiferromagnetic"}, "notes_on_the_results": {"notes": ["The basins leave out 8% of the cell, where the density is under 0.001 electrons per bohr³.", "The remaining notes are on the crystal's structure and ground state.", "The ground state's moments on protactinium are the spins alone, without the orbital moments that spin–orbit coupling brings. The real moments on protactinium, and their order, may be quite different, or they may vanish.", "In its magnetic order, a distortion shifts atoms by up to 0.01 Å, which is averaged out in the structure that is given."]}, "run_times": {"this_property": ["Our DFT code, r²SCAN+rVV10 single point with Bader charges (18 atoms, 192 k-points, spin-polarised): 2.2 min on 16 vCPUs (Intel Xeon)."]}}